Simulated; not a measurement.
{"formula": "PuCl3", "space_group": "P6_3/m", "property": "magnetic ordering temperature, exchange couplings and magnons", "method": {"name": "r²SCAN+U (U = 1 eV on Pu) fit to collinear orders' energies, with a classical Monte Carlo", "program": "The DFT code and UppASD 6.0.2", "known_error": "Our tests had too few crystals with such spins to give its error."}, "notes": ["The couplings are from the energies of collinear orders, with the relaxed crystal held. 15 runs were made, in cells of up to 32 atoms. The k-meshes have 12 to 54 points. The order's distortion, which is averaged out of the structure, is left out of these runs too. It lowers the calculated order, so the model can understate that order's stability and its ordering temperature.", "The Curie–Weiss temperature is much rougher than an ordering temperature, and can have the wrong sign where couplings compete.", "With the same couplings, quantum spins S would have mean-field and Curie–Weiss temperatures (S + 1)/S times as large as these classical ones.", "With a U the couplings and magnons may still be too strong. Classical spins order too low, which can hide that in the temperature.", "The remaining notes are on the crystal's structure and ground state.", "r²SCAN+U can choose the wrong magnetic order, or give one to a crystal that really has none."], "caution": "Some of these results are doubtful; see the notes after them.", "structure": {"cell": {"a": 7.423, "c": 4.292}, "sites": [["Pu", "2c", "1/3", "2/3", 0.25], ["Cl", "6h", 0.3894, 0.0853, 0.25]], "relaxed_in": "r²SCAN+U (U = 1 eV on Pu)", "starting_structure": "a measured one from the Crystallography Open Database"}, "values": {"curie_temperature_K": null}, "measured": ["The measured magnetic order is antiferromagnetic, down to 2.7 K, by magnetic susceptibility (Jones et al., The Journal of Chemical Physics, 1974).", "A real order can be non-collinear, or repeat over a longer distance than any of the few arrangements that are calculated."], "ground_state": {"method": "r²SCAN+U", "program": "dft", "energy_above_hull_meV_per_atom": 0, "magnetic_order": "ferromagnetic"}, "notes_on_the_results": {"notes": ["Because of the f moments of Pu, none of the figures below is given as a value.", "They are fitted to E = −Σ J e·e over pairs of unit vectors, so a positive J favours parallel spins. There are 6 couplings, out to 8.6 Å, which take in those of longer bonds. Of the couplings, 4 are too small to tell from none, and taken as none. The fit misses the energies by 0.10 meV per spin, where those energies span 3.8 meV per spin. So large a misfit could hide weak couplings that matter, so the results are rough. The spins are Pu 5.0 μB, by the orders' net moments. Spin–orbit coupling is left out, and the functional describes the f moments of Pu badly, so what follows may be far from the truth.", "The chief couplings in meV, each with the first atom's number of such neighbours: Pu–Pu +0.41 (2 at 4.29 Å), +0.61 (6 at 4.79 Å).", "All of one atom's couplings add up to: Pu +4.47 meV.", "In the model this order is stable against every small turn, so no spiral, canting or other order lies lower.", "In a classical Monte Carlo (UppASD) it orders at 13 K, against 17 K in mean field. The Curie–Weiss temperature is +17 K.", "Magnons, by UppASD's linear spin-wave theory without anisotropy: their band is 2.9 meV wide, and the stiffness D of ħω = Dq² is 6.6 meV Å². That is an exchange stiffness A of 0.13 pJ/m.", "The remaining notes are on the crystal's structure and ground state.", "The ground state's moments on plutonium are the spins alone, without the orbital moments that spin–orbit coupling brings. The real moments on plutonium, and their order, may be quite different, or they may vanish.", "An order of the f orbitals strains the crystal by up to 0.6% and shifts atoms by up to 0.03 Å, which is averaged out in the structure that is given."]}, "run_times": {"this_property": ["r²SCAN+U single point, 8 runs (spin-polarised): from 51 s to 84 s (both of those: 16 atoms, 24 k-points) on 4 vCPUs (AMD EPYC), summing to 9.2 min.", "r²SCAN+U single point, 7 runs (spin-polarised): from 23 s (16 atoms, 24 k-points) to 2.6 min (32 atoms, 18 k-points) on 16 vCPUs (AMD EPYC), summing to 9.7 min.", "UppASD, classical Heisenberg Monte Carlo temperature scan with the model's ground state and spin waves (2 spins and 8 couplings per cell, supercells of some thousands of spins): 22 s on 16 vCPUs (AMD EPYC).", "Together these used 3.3 vCPU-hours."]}}